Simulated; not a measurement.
{"formula": "Sr2HgO2I2", "space_group": "C2/m", "property": "orbital make-up of the electronic states", "method": {"name": "r²SCAN+rVV10, with Löwdin's projections of the states", "program": "our DFT code", "known_error": "In our tests on 61 crystals, our DFT code and VASP agreed within 0.05 eV on a centre and 1 point on a share nine times in ten, but another choice of orbitals often changes a share by 10 to 60% of itself, and typically moves a centre by 0.1 eV, or by 0.3 for an early metal's d and 0.7 for a metal's p."}, "notes": ["Our DFT code projects the states on free atoms' orbitals, made orthogonal by Löwdin's method, and our own script averages over energy, so counts and shares are approximate.", "A shell's centre is the mean energy of the middle 80% of its filled states, over all its element's atoms, and its marks are the means around their 10% and 90% points. Its count includes its share of the bonds, so a formally empty shell has one too.", "What a shell has below the lowest energy that is counted, as in the 2s bands of N, O and F, is left out, so its count can be short.", "Energies are from the valence-band top, and states are counted down to −12 eV, or −17 for Hg 5d. A shell may have gaps between its marks, so its centre is a mean and needn't be a level. Weight in a distant band can pull a mark far out, and the centre too.", "The shares of the highest filled and the lowest empty state are means over any states that are degenerate with them. Those within 0.3 eV can differ, since a flatter band nearby can outweigh that state.", "The empty d shell of Sr is projected on for the shares, and not for the counts.", "The d shell of Sr is wide enough to take in part of the neighbours' states, so its weight in the filled states can be too high.", "These states are calculated without spin–orbit coupling, which would split Hg 5d and I 5p.", "The remaining notes are on the crystal's structure and ground state.", "The gap in r²SCAN+rVV10 is typically 20 to 30% too narrow, by our tests.", "With spin–orbit coupling a gap in r²SCAN+rVV10 is usually too narrow, so it needn't be nearer the real one than the gap without."], "caution": "Some of these results are doubtful; see the notes after them.", "values": {"filled_shells": {"Hg 5d": {"electrons_per_atom": 9.7, "centre_eV": -5.92, "lower_mark_eV": -6.4, "upper_mark_eV": -4.3}, "O 2p": {"electrons_per_atom": 5.3, "centre_eV": -1.76, "lower_mark_eV": -4.4, "upper_mark_eV": -0.7}, "I 5p": {"electrons_per_atom": 5.7, "centre_eV": -1.51, "lower_mark_eV": -3.1, "upper_mark_eV": -0.5}}, "shares_within_0.3_eV_of_the_valence_band_top_percent": {"I 5p": 78, "O 2p": 11, "Hg 5d": 5, "Sr 4d": 2, "the rest": 3}, "shares_within_0.3_eV_of_the_conduction_band_bottom_percent": {"O 2p": 20, "Hg 5d": 8, "I 5p": 3, "Sr 4d": 2, "the rest": 67}, "shares_of_the_highest_filled_state_percent": {"I 5p": 76, "O 2p": 12, "Hg 5d": 7, "Sr 4d": 2, "the rest": 3}, "shares_of_the_lowest_empty_state_percent": {"O 2p": 18, "Hg 5d": 8, "Sr 4d": 1, "I 5p": 1, "the rest": 71}}, "structure": {"cell": {"a": 12.119, "b": 4.182, "c": 8.543, "beta": 123.5}, "sites": [["Sr", "4i", 0.1981, 0, 0.7845], ["Hg", "2a", 0, 0, 0], ["O", "4i", 0.1875, 0, 0.0653], ["I", "4i", 0.421, 0, 0.6359]], "relaxed_in": "r²SCAN+rVV10", "starting_structure": "a calculated one from the Alexandria database"}, "ground_state": {"method": "r²SCAN+rVV10", "program": "our DFT code", "energy_above_hull_meV_per_atom": 0, "magnetic_order": "none"}, "notes_on_the_results": {"notes": ["The rest of the states lies in shells that aren't named, such as most elements' outer s, or in no orbital, as between the atoms. At the conduction-band bottom it is so large that the named shells are a poor description. Most metals' empty p shells aren't projected on, so their neighbours' counts and shares take in part of that weight."]}, "run_times": {"this_property": ["Our DFT code, r²SCAN+rVV10 single point with density of states, 2 runs (7 atoms, 7×7×7 k-mesh, 15×15×15 k-mesh for the density of states): 49 to 52 s each on 16 vCPUs (Intel Xeon).", "Of these, the runs added for the analysis of the shells (methods run: r²SCAN+rVV10) used 14 vCPU-minutes.", "Of these, the runs added for the analysis of the band edges (methods run: r²SCAN+rVV10) used 13 vCPU-minutes.", "A calculation may also rest on runs that weren't added for it."]}}